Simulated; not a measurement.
{"formula": "MgV2Pt9", "space_group": "P4/mmm", "property": "relaxed structure and formation energy", "method": {"name": "r²SCAN", "program": "our DFT code", "known_error": "On magnetic metals in our tests, it missed measured formation enthalpies by 0.08 eV per atom and volumes by 2% on average. Its competing phases and elements may have used any of our builds. Put on one zero, their energies agreed within 0.13 meV per atom in nine of ten, but about one magnetic run in fifty ended in another state."}, "notes": ["A learned potential took the relaxation's first steps, and DFT finished it. No distortion of lower symmetry was looked for, except any that an order of spins or orbitals brings, so the crystal may be unstable against one.", "The values with spin–orbit coupling rest on a further run, with no atom moved and the spins started along c. All the others leave it out. In our tests on six compounds, our DFT code and VASP differed by 0.01 eV per atom on average in the coupling's effect on the formation energy.", "The hull is built from a list of measured and predicted phases of these elements, in the same method. Most of those were relaxed by a learned potential and then loosely by DFT, which in a few left the potential's cell as it was.", "In our tests the cohesive energies of 22 transition metals missed by 0.4 eV per atom on average, and a compound carries its elements' errors in proportion.", "The states at the Fermi level are averaged over about 0.1 eV.", "A label such as Pt1 counts that element's sites, in the structure's order.", "The formation energy is relative to hcp Mg, bcc V and fcc Pt.", "Our list of phases has no other structure of this formula, so none was compared.", "r²SCAN can give a metal moments that are too large, or that the real one lacks, and can choose the wrong order."], "structure": {"cell": {"a": 3.895, "c": 11.767}, "sites": [["Mg", "1a", 0, 0, 0], ["V", "2g", 0, 0, 0.3292], ["Pt", "1c", 0.5, 0.5, 0], ["Pt", "2e", 0, 0.5, 0.5], ["Pt", "2h", 0.5, 0.5, 0.3354], ["Pt", "4i", 0, 0.5, 0.1718]], "relaxed_in": "r²SCAN", "before_relaxation": {"source": "a calculated one from the Alexandria database", "space_group": "P4/mmm", "cell": {"a": 3.925, "c": 11.832}, "sites": [["Mg", "1a", 0, 0, 0], ["V", "2g", 0, 0, 0.3289], ["Pt", "1c", 0.5, 0.5, 0], ["Pt", "2e", 0, 0.5, 0.5], ["Pt", "2h", 0.5, 0.5, 0.3364], ["Pt", "4i", 0, 0.5, 0.1737]]}}, "values": {"formation_energy_eV_per_atom": -0.585, "energy_above_hull_meV_per_atom": 0, "cohesive_energy_eV_per_atom": 5.77, "band_gap_eV": 0.0, "states_at_fermi_level_per_eV_per_atom": 0.71, "unenhanced_sommerfeld_coefficient_mJ_per_K2_per_mol_of_atoms": 1.66, "density_g_per_cm3": 17.5, "volume_Å3_per_atom": 14.88, "magnetic_order": "antiferromagnetic", "kind_of_order_is_decided_in_this_method": true, "net_moment_μB_per_formula_unit": 0.0, "formation_energy_with_spin_orbit_eV_per_atom": -0.567, "band_gap_with_spin_orbit_eV": 0.0, "states_at_fermi_level_with_spin_orbit_per_eV_per_atom": 0.71, "dimensions_of_bonding": 3, "is_polar": false, "nearest_neighbours_Å": {"V–Pt": 2.69, "Pt–Pt": 2.74, "Mg–Pt": 2.75}, "neighbours": {"Mg": "12 Pt (4 at 2.75 and 8 at 2.81 Å) [cuboctahedron]", "V": "12 Pt (4 at 2.69, 4 at 2.76 and 4 at 2.80 Å) [cuboctahedron]", "Pt1": "4 Mg at 2.75 Å and 8 Pt at 2.81 Å [cuboctahedron]", "Pt2": "8 Pt at 2.75 Å and 4 V at 2.80 Å [cuboctahedron]", "Pt3": "8 Pt (4 at 2.74 and 4 at 2.75 Å) and 4 V at 2.76 Å [cuboctahedron]", "Pt4": "2 V at 2.69 Å, 8 Pt (2 at 2.74, 4 at 2.75 and 2 at 2.81 Å) and 2 Mg at 2.81 Å [cuboctahedron]"}, "shortest_distances_of_other_pairs_Å": {"Mg–V": 3.87, "Mg–Mg": 3.9, "V–V": 3.9}, "lowest_mixture_of_other_formulas": [{"formula": "MgVPt6", "space_group": "P4/mmm", "share_of_atoms": 0.667, "formation_energy_eV_per_atom": -0.613, "structure_is_from": "Alexandria"}, {"formula": "VPt3", "space_group": "Pm-3m", "share_of_atoms": 0.333, "formation_energy_eV_per_atom": -0.524, "structure_is_from": "the Materials Project"}], "energy_above_that_mixture_meV_per_atom": -2}, "notes_on_the_results": {"notes": ["The relaxed crystal is itself among the listed phases, one from Alexandria."]}, "run_times": {"relaxation_and_ground_state": ["The learned potential PET-OMat, first guess at the structure, which DFT may not use (12 atoms): 8 s on 4 vCPUs (Intel Xeon).", "Our DFT code, r²SCAN single point, 4 runs (12 atoms): from 12 s (256 k-points, light settings) to 31 s (256 k-points, spin-polarised, light settings) on 4 vCPUs (AMD EPYC), summing to 81 s.", "Our DFT code, r²SCAN single point, 12 runs (spin-polarised): from 11 s (12 atoms, 486 k-points) to 30 s (24 atoms, 128 k-points, light settings) on 16 vCPUs (AMD EPYC), summing to 4.1 min.", "Our DFT code, r²SCAN relaxation, 2 runs (12 atoms, spin-polarised, 5 steps): 15 s (196 k-points) and 30 s (486 k-points) on 16 vCPUs (AMD EPYC).", "Our DFT code, r²SCAN single point with band energies (12 atoms, 486 k-points, bands at 126 k-points, spin-polarised): 40 s on 16 vCPUs (AMD EPYC).", "Our DFT code, r²SCAN single point with density of states (12 atoms, 128 k-points, 1,024-point k-mesh for the density of states, spin-polarised): 23 s on 16 vCPUs (AMD EPYC).", "Our DFT code, r²SCAN+SOC single point with density of states (12 atoms, 128 k-points, 1,024-point k-mesh for the density of states): 49 s on 16 vCPUs (AMD EPYC).", "Together these used 1.9 vCPU-hours."]}}